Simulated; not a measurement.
{"material": "amorphous Si₉₁N₉ at 2.351 g/cm³", "nominal_atomic_percent": {"N": 9.0, "Si": 91.0}, "how_its_cells_were_made": "Learned potentials (NEPs) cooled 6 melts of about 100 atoms (starting temperature 2500 to 2900 K) at 4.5 to 320 K/ps, at the stated density. Of several coolings of each, the amorphous one of lowest energy was annealed by the learned potential PET-MAD. The amorphous ones were 5 from NEP89 and 1 from the NEP fitted to PBEsol. VASP, in r²SCAN+rVV10 without spin, then relaxed each glass's atoms at 0 K. Springs hindered gas molecules from forming while it was hot. The density is an input. So fast a quench leaves far more dangling bonds than a real film has, and the composition may really crystallise or unmix.", "cell": "Number 5 of 6. One cell's values scatter about the glass's.", "atoms_in_the_cell": {"N": 10, "Si": 93}, "structure": {"method": "A learned potential's quench, last relaxed in r²SCAN+rVV10 by our DFT code.", "cubic_cell_side_angstrom": 12.48, "positions_angstrom": {"N": [[10.36, 11.02, 0.16], [6.96, 9.89, 7.11], [10.66, 8.31, 0.32], [12.26, 3.13, 8.54], [2.45, 9.03, 2.82], [0.78, 11.62, 9.17], [0.41, 7.3, 1.75], [0.27, 10.03, 1.38], [0.06, 9.81, 11.16], [2.3, 8.56, 12.33]], "Si": [[10.36, 11.9, 1.69], [1.35, 3.58, 9.32], [11.47, 5.67, 4.73], [9.47, 5.61, 3.58], [11.65, 8.98, 6.44], [3.93, 10.2, 8.58], [10.55, 0.59, 10.34], [1.48, 9.26, 6.44], [11.56, 9.8, 0.11], [5.1, 10.08, 10.6], [2.02, 3.74, 0.49], [8.32, 11.23, 2.61], [11.63, 6.85, 0.59], [9.28, 11.31, 11.27], [8.39, 10.58, 6.32], [8.95, 8.21, 0.54], [3.59, 6.55, 8.38], [1.45, 8.72, 1.41], [2.25, 11.81, 8.29], [9.46, 2.6, 10.68], [4.79, 3.13, 7.69], [5.27, 9.65, 6.64], [3.47, 2.73, 3.89], [8.77, 6.3, 7.29], [6.76, 0.19, 8.48], [7.89, 7.38, 4.0], [6.91, 6.38, 5.89], [1.21, 8.53, 10.88], [5.97, 3.7, 0.48], [5.98, 0.47, 4.83], [8.31, 3.62, 3.9], [0.19, 3.74, 4.35], [0.61, 12.45, 4.23], [1.76, 2.18, 11.16], [6.92, 0.63, 2.68], [10.69, 3.81, 9.05], [11.65, 1.83, 5.31], [7.79, 0.37, 6.31], [6.3, 4.43, 4.69], [4.36, 0.96, 8.46], [2.14, 1.11, 2.87], [0.93, 11.31, 10.9], [4.86, 7.29, 6.52], [3.46, 6.43, 4.78], [7.76, 2.7, 1.82], [7.27, 1.88, 10.05], [4.04, 6.21, 10.69], [2.31, 4.35, 5.26], [8.8, 9.56, 4.23], [5.39, 8.82, 1.39], [5.6, 0.15, 0.86], [11.37, 1.53, 1.21], [5.16, 2.55, 5.45], [3.2, 11.41, 11.59], [6.87, 11.34, 11.77], [9.72, 3.0, 0.53], [3.39, 12.0, 1.38], [7.36, 7.19, 11.09], [2.79, 4.4, 7.63], [9.17, 2.31, 5.71], [2.41, 1.19, 6.89], [7.42, 9.88, 0.93], [9.19, 9.65, 9.53], [2.19, 11.52, 5.76], [6.73, 3.82, 8.91], [3.7, 1.02, 10.7], [4.06, 8.32, 11.94], [12.43, 0.78, 11.73], [8.02, 6.15, 0.65], [12.43, 7.37, 3.48], [4.02, 3.87, 1.82], [10.37, 10.46, 7.68], [8.84, 3.94, 7.57], [1.92, 5.14, 11.06], [12.07, 10.81, 2.83], [9.03, 7.24, 9.48], [10.04, 5.23, 1.31], [4.42, 11.05, 4.89], [11.11, 9.19, 4.17], [2.3, 8.52, 8.63], [0.06, 1.73, 7.47], [0.62, 2.8, 2.17], [1.98, 8.15, 4.3], [11.07, 6.73, 6.86], [4.88, 5.56, 3.14], [3.87, 10.09, 2.72], [6.13, 5.14, 10.96], [11.11, 6.12, 9.23], [6.45, 6.96, 2.24], [5.63, 1.8, 11.74], [0.11, 6.54, 10.97], [11.72, 12.26, 8.49], [7.0, 10.3, 8.86]]}}, "density": {"method": "It's an input.", "g_per_cm3": 2.35}, "pressure": {"method": "The static pressure at that density, in r²SCAN+rVV10 by our DFT code.", "known_error": "It was within 1.5 GPa of VASP's in 19 films. It depends on the quench, and isn't a prediction of a deposited film's stress.", "gpa": -1.1}, "thermal_conductivity": {"method": "Calculated by the harmonic theory of Allen and Feldman, in r²SCAN+rVV10 without spin, by our plane-wave PAW DFT code. That relaxed the cell's atoms again at its volume, to 0.003 eV/Å, and found its force constants by perturbation theory, at 500 eV and the k-point (¼, ¼, ¼). They were interpolated to 4×4×4 wavevectors, with the long-ranged forces of the Born charges. A mode's diffusivity sums its couplings to the others by the heat flux, and we gave that sum's delta function a Gaussian's standard deviation of 1.1 meV, which is four spacings of the lower half of the modes. The modes have Bose–Einstein statistics, and the structure is frozen at every temperature. Anharmonicity, the long free paths of sound waves, any electrons' heat and a film's interfaces are left out.", "known_error": "It failed its check, and can read far too low. For 17 films of silicon nitride, silicon and carbon at room temperature, it gave a median 0.7 of the measured value, and 0.4 to 1.0 for eight in ten. It told them apart no better than one constant does. Hydrogenated silicon came out at a third of the measured value, and a bulk diamond-like carbon at under a tenth. Three carbon films read 0.8 to 1.5 at room temperature, and 0.4 to 0.9 at 100 K.", "cautions": ["Some of these results are doubtful; see the notes after them."], "at_300_k_w_per_m_k": 0.779, "along_x_y_and_z_at_300_k_w_per_m_k": [0.812, 0.691, 0.833], "by_temperature_w_per_m_k": {"100 K": 0.456, "150 K": 0.608, "200 K": 0.695, "250 K": 0.747, "300 K": 0.779, "400 K": 0.814, "500 K": 0.832, "600 K": 0.842}, "notes_on_the_results": {"cautions": ["In this cell, halving or doubling the Gaussian changes the value at 300 K by 11%.", "In this cell, halving or doubling the Gaussian changes the value at 100 K by 17%."]}}, "dielectric_response": {"method": "Perturbation theory in r²SCAN+rVV10 by our DFT code, on a shifted 2×2×2 mesh, with the ions' part from the harmonic modes at Γ. One soft mode can dominate that part in a cell.", "known_error": "These weren't checked against measurements, and defect levels in a quenched cell's gap can inflate them. In 16 cells the electronic constant was a median 7% above that of a method in VASP, and the static one 11%.", "electronic_dielectric_constant": 16.5, "static_dielectric_constant": 18.1, "mean_born_charges_e": {"N": -3.64, "Si": 0.39}}, "run_times": ["r²SCAN+rVV10 relaxation, perturbation theory with a field and Allen–Feldman sums in our DFT code (103 atoms): 1,648 s on 16 vCPUs (AMD EPYC)."]}